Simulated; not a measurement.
{"formula": "ReB4", "space_group": "P6_3/mmc", "property": "the elastic constants, and the bulk, shear and Young's moduli", "method": {"name": "small strains, starting from the crystal as relaxed in revPBE", "program": "our DFT code", "run_in": "revPBE", "as_run": ["Our DFT code strained the relaxed crystal, in revPBE."], "by_quantity": ["bulk modulus: revPBE, Hill's mean"], "in_general": "The cell is strained slightly along each independent direction, its atoms are relaxed, and the elastic constants are read from the stresses, in the ground state's own method and magnetic order. The moduli are Hill's means for a dense polycrystal at 0 K. They say how a perfect crystal gives at first, and nothing of when it yields or breaks. Our DFT code, VASP or ABINIT gives the forces and stresses, and our own scripts fit the constants to them. Outside our DFT code they also relax the atoms, and they correct VASP's stress for its cutoff."}, "notes": ["Our DFT code strained the relaxed crystal, in revPBE."], "structure": {"cell": {"a": 2.947, "c": 10.857}, "sites": [["Re", "2c", "1/3", "2/3", 0.25], ["B", "4f", "1/3", "2/3", 0.042], ["B", "4f", "1/3", "2/3", 0.6153]], "relaxed_in": "revPBE", "starting_structure": "a guess, made by putting its elements into the structure of WB4 from the Open Quantum Materials Database"}, "values": {"bulk_modulus_in_GPa": 302, "shear_modulus_in_GPa": 218, "Young's_modulus_in_GPa": 528}, "notes_on_the_results": {"notes": ["Elastic constants in GPa (atoms relaxed under strains of about 2%, x along a and y in the plane of a and b): C₁₁ = 554, C₁₂ = 120, C₁₃ = 118, C₃₃ = 985, C₄₄ = 170.", "A polycrystal, by Hill's mean: bulk modulus 302 GPa, shear modulus 218 GPa, Young's modulus 528 GPa, Poisson's ratio 0.21."]}, "run_times": {"this_calculation": ["Our DFT code, revPBE relaxation in a fixed cell for the elastic constants, 4 runs (10 atoms, 3,703 k-points): from 4 s (4 steps) to 22 s (6 steps) on 16 vCPUs (AMD EPYC), summing to 51 s."]}}